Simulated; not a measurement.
{"series": "the reactions of one O vacancy (at O234, a vacancy of O) in a stack of amorphous Al₂O₃ on amorphous InGaZnO₄, by the reagent", "what_changes": "the reagent", "about": "These values are gathered from the members' own records, and the series may have further members that aren't given here. A pair of members is compared in the methods that have both. The methods disagree on it if two put it in opposite orders, each by more than any stated margin, and it's otherwise too close to tell if one is within that margin. Signs are counted likewise. A percentage is null where the mean size is within the margin. Agreement between methods doesn't show that they're right.", "quantities": [{"quantity": "the barrier from the start, in eV", "methods_and_checks": [{"for": ["H that leaves", "a proton that strips its H"], "about": "Plane-wave PAW DFT, with waves that fade out about a cutoff of 510 eV and end at 561, the one k-point (¼, ¼, ¼) and 0.01 eV of Gaussian smearing. A learned potential proposed each route, and r²SCAN and HSE06 each relaxed its ends and its elastic band, unless a member's note says otherwise. The other hybrids are single points on HSE06's path, and the other functionals on r²SCAN's. Each member has its own lowest route, so the partner atoms can differ, as well as what the series changes. A route has a start and an end. Each is this route's own local minimum, with the reactants or the products side by side, and their lowest form can lie well under it. Against 10 measured activation energies of H₂'s reaction with dangling bonds and of the H's loss, with zero-point terms, HSE06 was 0.35 eV off on average (16% of their size). That missed our marks, but beat predicting no change between like cases. The others' mean misses were: HISS 0.36 eV (17%), r²SCAN 0.39 eV (18%). At the Si and Ge of a channel, its barriers counted from H₂ in the gas were on average 0.33 eV too low (21%), and its energies to free an H atom 0.48 eV too high (18%). Some of the measured barriers count from H₂ dissolved in the oxide, which could move that first error by 0.1 eV (6%) either way. Those are all in Si, SiGe, SiC or SiO₂, and no other material's, passivant's or step's energy was checked."}, {"for": ["H₂"], "about": "Plane-wave PAW DFT, with waves that fade out about a cutoff of 510 eV and end at 561, the one k-point (¼, ¼, ¼) and 0.01 eV of Gaussian smearing. A learned potential proposed each route, and r²SCAN and HSE06 each relaxed its ends and its elastic band, unless a member's note says otherwise. The other hybrids are single points on HSE06's path, and the other functionals on r²SCAN's. Each member has its own lowest route, so the partner atoms can differ, as well as what the series changes. A route has a start and an end. Each is this route's own local minimum, with the reactants or the products side by side, and their lowest form can lie well under it. A site alone was relaxed once from the clean stack's structure, with no search for lower forms. Against 10 measured activation energies of H₂'s reaction with dangling bonds and of the H's loss, with zero-point terms, HSE06 was 0.35 eV off on average (16% of their size). That missed our marks, but beat predicting no change between like cases. The others' mean misses were: HISS 0.36 eV (17%), r²SCAN 0.39 eV (18%). At the Si and Ge of a channel, its barriers counted from H₂ in the gas were on average 0.33 eV too low (21%), and its energies to free an H atom 0.48 eV too high (18%). Some of the measured barriers count from H₂ dissolved in the oxide, which could move that first error by 0.1 eV (6%) either way. Those are all in Si, SiGe, SiC or SiO₂, and no other material's, passivant's or step's energy was checked."}], "members": [{"member": "H that leaves", "note": "The step is H in the O vacancy → the vacancy + H on a nearby anion, in a cell of charge +1.", "HSE06": 1.94, "HISS": 2.19, "r²SCAN": 2.02}, {"member": "H₂", "note": "The step is the O vacancy + H₂ → 2 H on its cations. The two paths differ in whether O82–Al149 and O82–Al176 change, so some of the functionals' spread may come from that.", "HSE06": 0.65, "HISS": 0.69, "r²SCAN": 0.57, "r²SCAN+rVV10": 0.57, "RPBE": 0.65}, {"member": "a proton that strips its H", "note": "The step is H in the O vacancy + H on a nearby anion → the vacancy + H₂, in a cell of charge +2. In r²SCAN another route's end, with the products placed otherwise, lies 0.72 eV under this one's, so the barrier from there is that much higher.", "HSE06": 1.05, "HISS": 1.15, "r²SCAN": 0.98}], "agreement": {"margin": 0.05, "all methods": {"on_each_member's_sign": {"agree": 3, "disagree": 0}, "on_each_pair's_order": {"agree": 3, "disagree": 0}}, "HISS against HSE06": {"on_each_member's_sign": {"agree": 3, "disagree": 0}, "on_each_pair's_order": {"agree": 3, "disagree": 0}, "mean_difference": 0.13, "mean_absolute_difference_as_percent_of_the_mean_size": 10.7, "mean_absolute_difference_in_changes_between_members_as_percent_of_their_mean_size": 16.3}, "r²SCAN against HSE06": {"on_each_member's_sign": {"agree": 3, "disagree": 0}, "on_each_pair's_order": {"agree": 3, "disagree": 0}, "mean_difference": -0.0233, "mean_absolute_difference_as_percent_of_the_mean_size": 6.3, "mean_absolute_difference_in_changes_between_members_as_percent_of_their_mean_size": 12.4}}}, {"quantity": "the reverse barrier, in eV", "methods_and_checks": [{"for": ["H that leaves", "a proton that strips its H"], "about": "Plane-wave PAW DFT, with waves that fade out about a cutoff of 510 eV and end at 561, the one k-point (¼, ¼, ¼) and 0.01 eV of Gaussian smearing. A learned potential proposed each route, and r²SCAN and HSE06 each relaxed its ends and its elastic band, unless a member's note says otherwise. The other hybrids are single points on HSE06's path, and the other functionals on r²SCAN's. Each member has its own lowest route, so the partner atoms can differ, as well as what the series changes. A route has a start and an end. Each is this route's own local minimum, with the reactants or the products side by side, and their lowest form can lie well under it. Against 10 measured activation energies of H₂'s reaction with dangling bonds and of the H's loss, with zero-point terms, HSE06 was 0.35 eV off on average (16% of their size). That missed our marks, but beat predicting no change between like cases. The others' mean misses were: HISS 0.36 eV (17%), r²SCAN 0.39 eV (18%). At the Si and Ge of a channel, its barriers counted from H₂ in the gas were on average 0.33 eV too low (21%), and its energies to free an H atom 0.48 eV too high (18%). Some of the measured barriers count from H₂ dissolved in the oxide, which could move that first error by 0.1 eV (6%) either way. Those are all in Si, SiGe, SiC or SiO₂, and no other material's, passivant's or step's energy was checked."}, {"for": ["H₂"], "about": "Plane-wave PAW DFT, with waves that fade out about a cutoff of 510 eV and end at 561, the one k-point (¼, ¼, ¼) and 0.01 eV of Gaussian smearing. A learned potential proposed each route, and r²SCAN and HSE06 each relaxed its ends and its elastic band, unless a member's note says otherwise. The other hybrids are single points on HSE06's path, and the other functionals on r²SCAN's. Each member has its own lowest route, so the partner atoms can differ, as well as what the series changes. A route has a start and an end. Each is this route's own local minimum, with the reactants or the products side by side, and their lowest form can lie well under it. A site alone was relaxed once from the clean stack's structure, with no search for lower forms. Against 10 measured activation energies of H₂'s reaction with dangling bonds and of the H's loss, with zero-point terms, HSE06 was 0.35 eV off on average (16% of their size). That missed our marks, but beat predicting no change between like cases. The others' mean misses were: HISS 0.36 eV (17%), r²SCAN 0.39 eV (18%). At the Si and Ge of a channel, its barriers counted from H₂ in the gas were on average 0.33 eV too low (21%), and its energies to free an H atom 0.48 eV too high (18%). Some of the measured barriers count from H₂ dissolved in the oxide, which could move that first error by 0.1 eV (6%) either way. Those are all in Si, SiGe, SiC or SiO₂, and no other material's, passivant's or step's energy was checked."}], "members": [{"member": "H that leaves", "note": "The step is H in the O vacancy → the vacancy + H on a nearby anion, in a cell of charge +1.", "HSE06": 0.44, "HISS": 0.53, "r²SCAN": 0.38}, {"member": "H₂", "note": "The step is the O vacancy + H₂ → 2 H on its cations. The two paths differ in whether O82–Al149 and O82–Al176 change, so some of the functionals' spread may come from that.", "HSE06": 1.74, "HISS": 1.92, "r²SCAN": 1.66, "r²SCAN+rVV10": 1.64, "RPBE": 1.53}, {"member": "a proton that strips its H", "note": "The step is H in the O vacancy + H on a nearby anion → the vacancy + H₂, in a cell of charge +2. In r²SCAN another route's end, with the products placed otherwise, lies 0.72 eV under this one's, so the barrier from there is that much higher.", "HSE06": 0.1, "HISS": 0.14, "r²SCAN": 0.1}], "agreement": {"margin": 0.05, "all methods": {"on_each_member's_sign": {"agree": 3, "disagree": 0}, "on_each_pair's_order": {"agree": 3, "disagree": 0}}, "HISS against HSE06": {"on_each_member's_sign": {"agree": 3, "disagree": 0}, "on_each_pair's_order": {"agree": 3, "disagree": 0}, "mean_difference": 0.103, "mean_absolute_difference_as_percent_of_the_mean_size": 13.6, "mean_absolute_difference_in_changes_between_members_as_percent_of_their_mean_size": 8.5}, "r²SCAN against HSE06": {"on_each_member's_sign": {"agree": 3, "disagree": 0}, "on_each_pair's_order": {"agree": 3, "disagree": 0}, "mean_difference": -0.0467, "mean_absolute_difference_as_percent_of_the_mean_size": 6.1, "mean_absolute_difference_in_changes_between_members_as_percent_of_their_mean_size": 4.9}}}, {"quantity": "the reaction energy, in eV", "methods_and_checks": [{"for": ["H that leaves", "a proton that strips its H"], "about": "Plane-wave PAW DFT, with waves that fade out about a cutoff of 510 eV and end at 561, the one k-point (¼, ¼, ¼) and 0.01 eV of Gaussian smearing. A learned potential proposed each route, and r²SCAN and HSE06 each relaxed its ends and its elastic band, unless a member's note says otherwise. The other hybrids are single points on HSE06's path, and the other functionals on r²SCAN's. Each member has its own lowest route, so the partner atoms can differ, as well as what the series changes. A route has a start and an end. Each is this route's own local minimum, with the reactants or the products side by side, and their lowest form can lie well under it. Against 10 measured activation energies of H₂'s reaction with dangling bonds and of the H's loss, with zero-point terms, HSE06 was 0.35 eV off on average (16% of their size). That missed our marks, but beat predicting no change between like cases. The others' mean misses were: HISS 0.36 eV (17%), r²SCAN 0.39 eV (18%). At the Si and Ge of a channel, its barriers counted from H₂ in the gas were on average 0.33 eV too low (21%), and its energies to free an H atom 0.48 eV too high (18%). Some of the measured barriers count from H₂ dissolved in the oxide, which could move that first error by 0.1 eV (6%) either way. Those are all in Si, SiGe, SiC or SiO₂, and no other material's, passivant's or step's energy was checked."}, {"for": ["H₂"], "about": "Plane-wave PAW DFT, with waves that fade out about a cutoff of 510 eV and end at 561, the one k-point (¼, ¼, ¼) and 0.01 eV of Gaussian smearing. A learned potential proposed each route, and r²SCAN and HSE06 each relaxed its ends and its elastic band, unless a member's note says otherwise. The other hybrids are single points on HSE06's path, and the other functionals on r²SCAN's. Each member has its own lowest route, so the partner atoms can differ, as well as what the series changes. A route has a start and an end. Each is this route's own local minimum, with the reactants or the products side by side, and their lowest form can lie well under it. A site alone was relaxed once from the clean stack's structure, with no search for lower forms. Against 10 measured activation energies of H₂'s reaction with dangling bonds and of the H's loss, with zero-point terms, HSE06 was 0.35 eV off on average (16% of their size). That missed our marks, but beat predicting no change between like cases. The others' mean misses were: HISS 0.36 eV (17%), r²SCAN 0.39 eV (18%). At the Si and Ge of a channel, its barriers counted from H₂ in the gas were on average 0.33 eV too low (21%), and its energies to free an H atom 0.48 eV too high (18%). Some of the measured barriers count from H₂ dissolved in the oxide, which could move that first error by 0.1 eV (6%) either way. Those are all in Si, SiGe, SiC or SiO₂, and no other material's, passivant's or step's energy was checked."}], "members": [{"member": "H that leaves", "note": "The step is H in the O vacancy → the vacancy + H on a nearby anion, in a cell of charge +1.", "HSE06": 1.5, "HISS": 1.66, "r²SCAN": 1.63}, {"member": "H₂", "note": "The step is the O vacancy + H₂ → 2 H on its cations. The two paths differ in whether O82–Al149 and O82–Al176 change, so some of the functionals' spread may come from that.", "HSE06": -1.08, "HISS": -1.23, "r²SCAN": -1.09, "r²SCAN+rVV10": -1.07, "RPBE": -0.88}, {"member": "a proton that strips its H", "note": "The step is H in the O vacancy + H on a nearby anion → the vacancy + H₂, in a cell of charge +2. In r²SCAN another route's end, with the products placed otherwise, lies 0.72 eV under this one's, so the barrier from there is that much higher.", "HSE06": 0.96, "HISS": 1.01, "r²SCAN": 0.88}], "agreement": {"margin": 0.05, "all methods": {"on_each_member's_sign": {"agree": 3, "disagree": 0}, "on_each_pair's_order": {"agree": 3, "disagree": 0}}, "HISS against HSE06": {"on_each_member's_sign": {"agree": 3, "disagree": 0}, "on_each_pair's_order": {"agree": 3, "disagree": 0}, "mean_difference": 0.02, "mean_absolute_difference_as_percent_of_the_mean_size": 10.2, "mean_absolute_difference_in_changes_between_members_as_percent_of_their_mean_size": 12.0}, "r²SCAN against HSE06": {"on_each_member's_sign": {"agree": 3, "disagree": 0}, "on_each_pair's_order": {"agree": 3, "disagree": 0}, "mean_difference": 0.0133, "mean_absolute_difference_as_percent_of_the_mean_size": 6.2, "mean_absolute_difference_in_changes_between_members_as_percent_of_their_mean_size": 8.1}}}]}